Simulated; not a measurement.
{"formula": "Sc3C4", "space_group": "P4/mnc", "property": "surface energy and work function", "of": {"face": "(0 0 1)", "terminations": ["4 Sc, with C at 0.20 Å beneath it as cut", "C, with Sc5C4 at 0.64 Å beneath it as cut"]}, "method": {"name": "r²SCAN on a slab", "program": "dft", "known_error": "In our r²SCAN tests, work functions were 0.2 eV too low on average and up to 0.7 (37 faces of 16 crystals), and five elements' mean surface energies within 21% of measurement; compounds' are untested."}, "notes": ["The surface stress is rough: in our test on one face of a metal, it went from 0.8 to 1.9 N/m with the mesh and the thickness.", "The cut breaks 35.5 Sc–Sc (3.14 to 3.69 Å) and 17.8 Sc–C (2.16 to 2.52 Å) bonds per nm², for the two new faces together.", "The slab's two sides differ, so its energy and stress are their means, and any pair of numbers is in the order of the terminations.", "The slab is bare and stoichiometric. A learned potential (PET-OMat) chose its cut and starting positions, from which r²SCAN relaxed it, with its middle held. A reconstruction may have been missed, and no other thickness was tried."], "values": {"mean_surface_energy_J_per_m2": 1.78, "work_function_eV": [2.64, 4.17], "mean_tensile_surface_stress_averaged_over_directions_N_per_m": 2.9, "outer_atoms_move_out_from_slab_middle_A": [{"Sc": -0.2}, {"C": 0.21}]}, "structure": {"cell": {"a": 7.502, "c": 15.034}, "sites": [["Sc", "2a", 0, 0, 0], ["Sc", "4e", 0, 0, 0.3123], ["Sc", "8h", 0.1985, 0.4032, 0], ["Sc", "16i", 0.1, 0.7127, 0.1434], ["C", "4e", 0, 0, 0.1569], ["C", "4e", 0, 0, 0.4574], ["C", "8g", 0.3502, 0.8502, 0.25], ["C", "8h", 0.1063, 0.6966, 0], ["C", "16i", 0.0975, 0.3071, 0.3322]], "relaxed_in": "r²SCAN", "starting_structure": "a calculated one from the Materials Project", "slab": {"atoms": 70, "thickness_A": 15.0, "surface_cell": {"a": 7.5, "b": 7.5, "gamma": 90.0}}}, "ground_state": {"method": "r²SCAN", "program": "dft", "energy_above_hull_meV_per_atom": 0, "magnetic_order": "none"}, "run_times": {"this_property": ["The learned potential PET-OMat, first guess at the structure, which DFT may not use (70 atoms): 10 s on 4 vCPUs (AMD EPYC).", "The learned potential PET-OMat, screening and relaxations of candidate slabs, 5 runs: from 11 s (at most 112 atoms) to 14 min (at most 200 atoms, 4 faces) on 16 vCPUs, summing to 24 min.", "r²SCAN relaxation in a fixed cell, 5 runs (cell with vacuum): from 81 s (70 atoms, 25 k-points, 11 steps) to 10 min (140 atoms, 15 k-points, 12 steps) on 16 vCPUs (AMD EPYC), summing to 29 min.", "r²SCAN single point, 8 runs: from 70 s (70 atoms, 64 k-points, cell with vacuum) to 6.2 min (140 atoms, 32 k-points, cell with vacuum) on 16 vCPUs (AMD EPYC), summing to 31 min.", "Together these used 22 vCPU-hours.", "These runs were for 5 cuts of its faces together."]}}